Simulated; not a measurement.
{"title": "the dangling bond of (*Si)₂(*SiH)Si• taking F from F₂, on Si(100)-(2×1), with one H on each dimer atom", "sort": "a dangling bond's halogenation", "process": "chemical etching, by neutral molecules or atoms in a vacuum, with no ions, light or solvent", "equation": "(*Si)₂(*SiH)Si• + F₂(g) → (*Si)₂(*SiH)SiF + F(g)", "notation": "A star marks an atom that is bound to the rest of the solid, a dot a dangling bond, and (g) one molecule or atom in the gas.", "surface": "Si(100)-(2×1), with one H on each dimer atom. On the reacting Si atom, H was taken off, which leaves a dangling bond.", "molecules": ["F₂, fluorine"], "series": [{"series": "A dangling bond takes a halogen from a molecule (the surface: Si(100)-(2×1), with one H on each dimer atom; the site: 1; the atom's end groups: none; the atom's bonds to the solid: 3)", "what_changes": "the etchant", "here": "F₂"}, {"series": "A dangling bond takes a halogen from a molecule (the etchant: F₂; the atom's end groups: none; the atom's bonds to the solid: 3)", "what_changes": "the surface and its site", "here": "Si(100)-(2×1), with one H on each dimer atom; site 1; (*Si)₂(*SiH)Si"}], "method": {"slab": "The slab was cut from the bulk crystal, with 7 atomic layers and an H-capped back. The lowest 2 layers and their H are held. For this record DFT relaxed all but the 32 held atoms of the slab's 79 (Si₅₆H₂₃), in a periodic cell of 10.87 by 10.87 Å at 90° (1.18 nm²) that is 25 Å high. The cell's sides and the held atoms' places were set beforehand, with our DFT code, another plane-wave PAW code.", "dft": "Plane-wave PAW DFT in VASP 6.6.1, with a cutoff of 500 eV, a 2×2 mesh of k-points shifted from Γ by 0.5 and 0.5 of a step, Gaussian smearing of 0.01 eV and a dipole correction. Each gas is one molecule in a box, at the same cutoff. The PAW datasets are VASP's F_GW_new, H_GW and Si, whose projectors are applied in real space on slabs. Structures were converged on r²SCAN+rVV10's own forces, to 0.03 eV/Å unless a doubt says otherwise, by our optimiser, in which a learned potential only chooses the next point. Each energy is then a single point from a fresh start, with its total moment held at a whole number. Where a closed shell on a slab had orbitals that polarise easily, or a narrow gap, a start with opposed moments was tried too, and a triplet if that won, if the gap was narrow or, in r²SCAN+rVV10, if one atom had filled and empty levels close together. A molecule with a small gap was tried at other total moments. Other methods began from r²SCAN+rVV10's moments, and on a slab kept an open shell's total. The lowest state is given, and that search can miss a lower one. The values in HSE06-D3(BJ), rev-vdW-DF2 and RPBE are such single points on r²SCAN+rVV10's structures, and not those methods' own minima or saddles. RPBE has no dispersion term, so can put a state that dispersion binds, as it does a large adsorbed molecule, far too high. Short launches in RPBE start each run, seed its spins, and print the charges of r²SCAN+rVV10's orbitals, which they then hold still. Their energies and forces, of which VASP can warn, aren't used. HSE06's exact exchange is on VASP's coarser grid (PRECFOCK = Fast), which by an estimate puts about 1% of such cases off by 0.02 to 0.05 eV, or over 10% of a small value.", "search": "Paths were searched with the potential PET-MAD (PET-MAD-S 1.6, learned from r²SCAN without spin), with D3(BJ) added. From 1 choice of reacting atoms it relaxed 80 poses with the bonds half made, tried to climb from 16 of them to saddles, and drove the bonds from 10 other starts, and found 10 paths, repeats included. One of the lowest paths was then tried in DFT. A lower path, or another reaction altogether, may exist. Any barrier between the gas and the path's start wasn't searched for in DFT. Beside those counts, a second search from 40 new starts, with another learned potential, offered DFT no further path. The lowest product was also sought by a second search, from new starts.", "clusters": "A value “on a cluster” is the slab's in HSE06-D3(BJ), plus the named method's less HSE06-D3(BJ)'s on H13F2Si9, which is cut from each structure around the reacting atoms, with H on its 12 cut bonds. A gas is its own cluster. Those runs are PySCF's, all-electron and scalar-relativistic (X2C), with density fitting and no counterpoise correction. The functionals are in x2c-TZVPPall with added diffuse functions, and the VV10 and rVV10 terms are evaluated on densities that were converged without them. Whatever the cluster leaves out, such as most of a molecule's binding by dispersion, stays the hybrid's. As a test of the cut, the change from r²SCAN+rVV10 to HSE06-D3(BJ) in the reaction energy differs by 0.05 eV between cluster and slab, or 1% of that value. In six steps of deposition, ωB97M-V's values on a cluster lay a mean 0.07 eV (6%) from its values on the whole slab in our DFT code, mostly binding more, and 0.19 eV (25%) for one adsorption.", "zero_point_terms": "They are harmonic, from the vibrations of 7 atoms at and around the reacting bonds, with all the others held. DFT's are from central differences of 0.03 Å, which soften the turning of an X–H, so that a free H₂'s or HF's reads up to about 200i cm⁻¹. "}, "known_errors": ["For five abstractions of H from silanes and germane by H or Br atoms in the gas, whose measured activation energies are 0.03 to 0.22 eV, r²SCAN+rVV10 and HSE06-D3(BJ) gave no barrier, and CCSD(T) on r²SCAN+rVV10's paths was 67% too low, so all missed our mark. These checks, and any counts of repeated searches, are from calculations in our DFT code, another code. The quickest 26 of 28 steps that were searched afresh in both codes had the same sort of outcome, though in one a search found only a part of the path. Their r²SCAN+rVV10 barriers and other energies differed by a mean 0.018 eV (under 2%), and by at most 0.05 eV but for two reaction energies (0.13 and 0.28 eV), whose searches probably found different products. The other 2 weren't compared.", "In a random 44 steps with a whole barrier, a harder search from another seed moved that by a mean 0.04 eV (3%), and lowered no highest saddle by over 0.05 eV, but in two it found only a barrier 0.3 or 0.5 eV (5 or 48%) higher. Of eight with a partial or stray path, it lowered one by 1.05 eV (75% of those barriers' mean). Of 11 with no barrier, it gave a saddle in one. ", "Energies are electronic ones, extrapolated to no smearing, with no zero-point, thermal or entropy terms and no spin–orbit coupling. They hold for this slab and coverage, and the slab's size wasn't varied for this case."], "doubts": ["Semilocal DFT spreads an unpaired electron too widely, which usually lowers a radical's barriers, and can remove them.", "This is the flat monohydride, whereas a wafer that was last cleaned in HF is rougher and richer in H.", "Some of these results are doubtful; see the notes after them."], "reacting_bonds": {"mechanism_searched": "The reacting Si atom takes F from the molecule, whose rest leaves as a radical.", "site_and_mechanism": "directly", "bonds_to_form": ["Si49–F80"], "bonds_to_break": ["F80–F81"]}, "outcome": "No barrier was found along this path. DFT followed it downhill to the reacted state. It starts 2.34 eV below the reactants apart, with the gas's nearest atom 1.7 Å from one of the surface's. The step's largest rise is from the path's end to the products apart.", "values": [{"quantity": "barrier from the path's start to its end", "definition": "No saddle was found, in r²SCAN+rVV10. The other methods didn't test that.", "eV": {"r²SCAN+rVV10": 0.0}}, {"quantity": "largest rise, with further reactions", "definition": "Each method's own largest rise from one state to a later one, between the reactants and the products, among the states that it calculated. In r²SCAN+rVV10 it's from the path's end to the products apart. It isn't that of the equation as written, since other bonds have changed too (in the path's end, Si49–F81 formed, and Si49–Si52 parted).", "eV": {"r²SCAN+rVV10": 4.03, "HSE06-D3(BJ)": 3.82, "rev-vdW-DF2": 4.1, "RPBE": 3.58, "ωB97M-V on a cluster": 3.94}, "agreement": "The slab's 3 methods with dispersion span 0.28 eV, or 7% of r²SCAN+rVV10's value.", "zero_point_term_to_add_eV": {"r²SCAN+rVV10": -0.04}}, {"quantity": "reaction energy", "definition": "The energy of the products apart less that of the reactants apart. It's negative where the step releases energy. The surface after was relaxed from this path's end, and may not be in its lowest form.", "eV": {"r²SCAN+rVV10": -4.16, "HSE06-D3(BJ)": -4.17, "rev-vdW-DF2": -3.66, "RPBE": -3.66, "ωB97M-V on a cluster": -4.35}, "agreement": "The slab's 3 methods with dispersion agree on the sign, and span 0.51 eV, or 12% of r²SCAN+rVV10's value. RPBE, without dispersion, has the same sign as r²SCAN+rVV10.", "zero_point_term_to_add_eV": {"r²SCAN+rVV10": 0.01}}, {"quantity": "reaction energy before anything leaves, with further reactions", "definition": "The energy of the path's end less that of the reactants apart. It isn't that of the equation as written, since other bonds have changed too (in the path's end, Si49–F81 formed, and Si49–Si52 parted).", "eV": {"r²SCAN+rVV10": -8.2, "HSE06-D3(BJ)": -7.99, "rev-vdW-DF2": -7.76, "RPBE": -7.23, "ωB97M-V on a cluster": -8.29}, "agreement": "The slab's 3 methods with dispersion agree on the sign, and span 0.44 eV, or 5% of r²SCAN+rVV10's value. RPBE, without dispersion, has the same sign as r²SCAN+rVV10.", "zero_point_term_to_add_eV": {"r²SCAN+rVV10": 0.05}}, {"quantity": "desorption energy of what leaves, with further reactions", "definition": "The energy of the products apart less that of the path's end. It includes the surface's relaxation afterwards, and no barrier to it was searched for. It isn't that of the equation as written, since other bonds have changed too (in the path's end, Si49–F81 formed, and Si49–Si52 parted).", "eV": {"r²SCAN+rVV10": 4.03, "HSE06-D3(BJ)": 3.82, "rev-vdW-DF2": 4.1, "RPBE": 3.58, "ωB97M-V on a cluster": 3.94}, "agreement": "The slab's 3 methods with dispersion agree on the sign, and span 0.28 eV, or 7% of r²SCAN+rVV10's value. RPBE, without dispersion, has the same sign as r²SCAN+rVV10.", "zero_point_term_to_add_eV": {"r²SCAN+rVV10": -0.04}}], "notes": ["A separate search over sites and conformers found no product of this equation alone that lies more than 0.05 eV below this path's."], "states": {"about": "All of these are r²SCAN+rVV10's, unless a key names another method. An atom's number is its place in the cell, and a bonded neighbour is any atom within about 1.3 times the sum of the covalent radii, which at a saddle can be a mere contact. Energies count from the surface before the step, with any arriving gas far away. Stiff vibrations are the harmonic ones above 1300 cm⁻¹, of the atoms around the reacting bonds alone. An atom's moment is that within its Voronoi cell. A slab's gap and edges are those of the whole thin slab at its k-points, surface states and underside included, so they aren't the material's own. Those points omit Γ, so they can overstate even the slab's gap, and serve only to compare states. Where a molecule has no bound empty level, its LUMO is a state of its box. The dipole is the whole cell's, and is positive where its positive end is on top. Bader's charges are left out where their basins were doubtful, and on a slab with covalent bonds between like atoms, where their signs can mislead. Hirshfeld's are on another scale, and are usually several times smaller. ", "in_order": [{"state": "the surface before the step", "is": "a minimum", "stiff_vibrations_per_cm": [2159], "bonded_neighbours_Å": {"Si49": "Si41 2.34, Si48 2.34, Si52 2.40"}, "hirshfeld_charges_e": {"Si49": 0.02}, "moments_muB": {"cell": 1.0, "Si49": 0.67}, "gap_eV": {"r²SCAN+rVV10": 1.13, "HSE06-D3(BJ)": 1.48}, "band_edges_from_the_vacuum_eV": {"r²SCAN+rVV10": {"highest_filled": -5.11, "lowest_empty": -3.98}, "HSE06-D3(BJ)": {"highest_filled": -5.3, "lowest_empty": -3.83}}, "dipole_e_Å": 0.03}, {"state": "the arriving gas", "is": "a molecule of F₂", "lengths_Å": {"F80–F81": 1.4}, "bonded_neighbours_Å": {"F80": "F81 1.40", "F81": "F80 1.40"}, "hirshfeld_charges_e": {"F80": 0.0, "F81": 0.0}, "homo_lumo_gap_eV": {"r²SCAN+rVV10": 4.66, "HSE06-D3(BJ)": 7.13}}, {"state": "the path's start", "is": "no minimum, but the point from which DFT's free relaxation began, as the potential's search placed it", "energy_eV": -2.34, "lengths_Å": {"Si49–F80": 3.79, "F80–F81": 2.47}, "other_bonds_since_the_reactants": "Si49–F81 formed"}, {"state": "the path's end", "is": "a minimum", "energy_eV": -8.2, "lengths_Å": {"Si49–F80": 1.61, "F80–F81": 2.5}, "stiff_vibrations_per_cm": [2169], "bonded_neighbours_Å": {"Si49": "F81 1.60, F80 1.61, Si48 2.34, Si41 2.34", "F80": "Si49 1.61", "F81": "Si49 1.60"}, "hirshfeld_charges_e": {"Si49": 0.31, "F80": -0.18, "F81": -0.19}, "moments_muB": {"cell": 1.0, "Si52": 0.62}, "gap_eV": {"r²SCAN+rVV10": 1.25, "HSE06-D3(BJ)": 1.63}, "dipole_e_Å": -0.1, "other_bonds_since_the_reactants": "Si49–F81 formed, and Si49–Si52 parted"}, {"state": "the surface after the step", "is": "a minimum", "lengths_Å": {"Si49–F80": 1.62}, "stiff_vibrations_per_cm": [2158], "bonded_neighbours_Å": {"Si49": "F80 1.62, Si41 2.35, Si48 2.36, Si52 2.41", "F80": "Si49 1.62"}, "hirshfeld_charges_e": {"Si49": 0.18, "F80": -0.2}, "gap_eV": {"r²SCAN+rVV10": 1.66, "HSE06-D3(BJ)": 2.09}, "band_edges_from_the_vacuum_eV": {"r²SCAN+rVV10": {"highest_filled": -5.44, "lowest_empty": -3.79}, "HSE06-D3(BJ)": {"highest_filled": -5.7, "lowest_empty": -3.62}}, "dipole_e_Å": -0.09}, {"state": "the leaving gas", "is": "an atom of F", "bonded_neighbours_Å": {"F81": "none"}, "hirshfeld_charges_e": {"F81": 0.0}, "moments_muB": {"molecule": 1.0, "F81": 1.0}}]}, "structures": {"about": "Positions in Å of the reacting groups and the atoms that hold them, with the vacuum along +z. The minima and saddles are r²SCAN+rVV10's. The slab is periodic in its plane, so two bonded atoms may be printed a cell apart.", "the path's start": "Si41 4.13 6.62 14.16; Si48 1.54 4.04 14.16; Si49 3.42 4.75 15.92; Si52 5.08 3.08 15.24; F80 1.94 6.19 19.09; F81 3.38 4.81 17.64", "the path's end": "Si41 4.15 6.76 13.73; Si48 1.39 4.00 13.72; Si49 2.66 5.49 15.01; Si52 5.35 2.81 14.97; F80 1.61 6.54 15.64; F81 3.31 4.84 16.32"}, "notes_on_the_results": {"doubts": ["By the path's end, Si49–F81 formed, and Si49–Si52 parted too. The equation doesn't show that, and the energies include it."]}, "run_times": ["search for the step's paths with the learned potential PET-MAD and D3(BJ) (81 atoms): 562 s on 16 vCPUs (AMD EPYC).", "starts for a second search with the learned potential PET-MAD and D3(BJ) (81 atoms): 247 s on 8 vCPUs (AMD EPYC).", "searches for saddles and their ends with a learned potential, and not DFT (81 atoms): 149 s on one shared H100.", "search for the lowest product with the learned potential PET-MAD and D3(BJ) (81 atoms): 106 s on 16 vCPUs (Intel Xeon).", "first guesses at the step's saddles with the learned potential PET-MAD and D3(BJ) (81 atoms): 154 s on 16 vCPUs (Intel Xeon).", "relaxations with a learned potential, and not DFT (80 atoms): 21 s on one shared H100.", "checks of the proposed structures with the learned potential PET-MAD and D3(BJ) (81 atoms): 28 s on 8 vCPUs (Intel Xeon).", "single points of a molecule or a capped cluster in HSE06-D3(BJ), ωB97M-V, r²SCAN+rVV10, in a triple-zeta basis, in PySCF, 3 runs (1 to 22 atoms): 9 to 496 s each on 8 vCPUs (AMD EPYC, Intel Xeon).", "single points of a molecule or a capped cluster in HSE06-D3(BJ), ωB97M-V, r²SCAN+rVV10, in a triple-zeta basis, in PySCF, 2 runs (23 to 24 atoms): 189 to 688 s each on 16 vCPUs (AMD EPYC)."]}